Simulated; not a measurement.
{"formula": "Co2Ni5Pd4", "space_group": "C2/m", "property": "plasma frequency and Fermi velocity", "method": {"name": "r²SCAN", "program": "The DFT code and BoltzTraP2 26.3.1", "known_error": "In our tests on 28 metals, its plasma frequencies missed the measured ones by 13% in the median and were mostly too high, most of all in the magnets Fe and FeSn, at 1.7 and 2.6 times the measured."}, "notes": ["The sums over the Fermi surface are at 300 K, without spin–orbit coupling. The plasma frequency is Drude's, unscreened. All electrons are taken to have one mean free path λ, which isn't calculated. Correlations that make electrons heavier are left out.", "These are the figures of the magnetic order that is given, and can change much with that order.", "The remaining notes are on the crystal's structure and ground state.", "r²SCAN puts the magnetic metals Cr, Fe and Co too low in energy beside many of their compounds, so one that has been made can seem unstable, most of all where that element is among its competing phases.", "r²SCAN can give a metal moments that are too large, or that the real one lacks, and can choose the wrong order."], "caution": "Some of these results are doubtful; see the notes after them.", "values": {"plasma_frequency_eV": 5.49, "rms_fermi_velocity_1e5_m_per_s": 3.93, "resistivity_times_mean_free_path_1e-16_ohm_m2": 9.03, "lowest_plasma_frequency_eV": 5.19, "highest_plasma_frequency_eV": 5.71, "resistivity_times_mean_free_path_along_best_axis_1e-16_ohm_m2": 8.05, "resistivity_times_mean_free_path_along_worst_axis_1e-16_ohm_m2": 9.87, "spin_polarisation_of_current_percent": 55}, "structure": {"cell": {"a": 13.089, "b": 3.686, "c": 5.84, "beta": 105.86}, "sites": [["Co", "4i", 0.0836, 0, 0.4486], ["Ni", "2a", 0, 0, 0], ["Ni", "4i", 0.2736, 0, 0.376], ["Ni", "4i", 0.4546, 0, 0.2923], ["Pd", "4i", 0.177, 0, 0.8901], ["Pd", "4i", 0.3709, 0, 0.8142]], "relaxed_in": "r²SCAN", "starting_structure": "a calculated one from the Alexandria database"}, "ground_state": {"method": "r²SCAN", "program": "dft", "energy_above_hull_meV_per_atom": 48, "magnetic_order": "ferromagnetic"}, "notes_on_the_results": {"notes": ["The plasma frequency is 5.71 eV at 21° from [101], 5.55 at 22° from [10−1] and 5.19 along b, with a root mean square of 5.49.", "The resistivity times λ is 8.05 × 10⁻¹⁶ Ω m² at 20° from [101], 9.37 at 23° from [10−1] and 9.87 along b, with a harmonic mean of 9.03.", "The mean plasma frequency is 4.84 eV for the majority spin and 2.60 eV for the minority spin, which add in squares. In these sums the two spins have 0.13 and 0.79 states per eV and atom, with root-mean-square velocities of 9.19 and 2.00 × 10⁵ m/s. With one relaxation time, the current's spin polarisation is 55%, in favour of the majority spin.", "A check of the slopes at some points suggests that the interpolation makes the plasma frequency about 5% too low."]}, "run_times": {"this_property": ["r²SCAN single point with band energies, 47 runs (11 atoms, 756 k-points, spin-polarised): from 32 s (bands at 339 k-points) to 1.9 min (bands at 340 k-points) on 16 vCPUs, summing to 47 min.", "BoltzTraP2, band interpolation and Boltzmann transport, 4 runs (11 atoms, 20 bands): from 37 s (168 irreducible k-points) to 90 s (3,128 irreducible k-points) on 4 vCPUs (Intel Xeon), summing to 3.8 min.", "BoltzTraP2, band interpolation and Boltzmann transport (11 atoms, 20 bands, 9,166 irreducible k-points): 4.9 min on 32 vCPUs (Intel Xeon).", "Together these used 15 vCPU-hours."]}}